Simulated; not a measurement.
{"series": "CHCCHCC* → CHCC* + CHC*, on the clean faces of conductors", "what_changes": "the face", "about": "These values are gathered from the members' own records, and the series may have further members that aren't given here. A pair of members is compared in the methods that have both. The methods disagree on it if two put it in opposite orders, each by more than any stated margin, and it's otherwise too close to tell if one is within that margin. Signs are counted likewise. A percentage is null where the mean size is within the margin. Agreement between methods doesn't show that they're right.", "quantities": [{"quantity": "the reaction's energy, in eV", "methods_and_checks": ["Plane-wave PAW DFT. rev-vdW-DF2 made the structures and vibrations, from starts that learned potentials proposed, and r²SCAN+rVV10, optB88-vdW and RPBE are single points on those structures. optB88-vdW is close kin to rev-vdW-DF2, so their agreement shows little, and RPBE has no dispersion, so it binds large fragments too weakly. A star marks what is adsorbed. Each fragment is alone in its cell on a clean face, where a film that grows is crowded and rough. Energies are electronic, with no zero-point energy unless they say so. Against 9 binding energies of H, O and small molecules on Ru, Rh and Ir, derived from measurements, the mean absolute error was 0.33 eV (29% of the mean size) in rev-vdW-DF2, 0.49 (43%) in r²SCAN+rVV10, 0.33 (29%) in optB88-vdW and 0.29 (25%) in RPBE. In rev-vdW-DF2, all of them were too strong. RPBE's error is mostly that of NH₃ and two alkanes, which it binds too weakly or not at all. In rev-vdW-DF2, 7 differences between them of over 0.2 eV (0.61 on average) were 25% off, and 100% had the right sign. So rev-vdW-DF2 missed our pass mark (0.2 eV and 25%, with differences under 50% off and 85% right in sign). Trends between faces are barely tested. No measured case had a halogen, a precursor or a large ligand, or was on Mo or a compound."], "members": [{"member": "CoAl(110)", "rev-vdW-DF2": 0.85, "r²SCAN+rVV10": 0.85, "optB88-vdW": 0.79, "RPBE": 0.99}, {"member": "IrAl(110)", "rev-vdW-DF2": 1.07, "r²SCAN+rVV10": 1.06, "optB88-vdW": 1.01, "RPBE": 1.17}, {"member": "NiAl(100)", "rev-vdW-DF2": -0.02, "r²SCAN+rVV10": -0.12, "optB88-vdW": -0.05, "RPBE": 0.13}], "agreement": {"margin": 0.05, "all methods but RPBE": {"on_each_member's_sign": {"agree": 2, "disagree": 0, "too_close_to_tell": 1}, "on_each_pair's_order": {"agree": 3, "disagree": 0}}, "all methods": {"on_each_member's_sign": {"agree": 2, "disagree": 1}, "on_each_pair's_order": {"agree": 3, "disagree": 0}}, "r²SCAN+rVV10 against rev-vdW-DF2": {"on_each_member's_sign": {"agree": 2, "disagree": 0, "too_close_to_tell": 1}, "on_each_pair's_order": {"agree": 3, "disagree": 0}, "mean_difference": -0.0367, "mean_absolute_difference_as_percent_of_the_mean_size": 5.7, "mean_absolute_difference_in_changes_between_members_as_percent_of_their_mean_size": 9.2}, "optB88-vdW against rev-vdW-DF2": {"on_each_member's_sign": {"agree": 2, "disagree": 0, "too_close_to_tell": 1}, "on_each_pair's_order": {"agree": 3, "disagree": 0}, "mean_difference": -0.05, "mean_absolute_difference_as_percent_of_the_mean_size": 7.7, "mean_absolute_difference_in_changes_between_members_as_percent_of_their_mean_size": 2.8}, "RPBE against rev-vdW-DF2": {"on_each_member's_sign": {"agree": 2, "disagree": 0, "too_close_to_tell": 1}, "on_each_pair's_order": {"agree": 3, "disagree": 0}, "mean_difference": 0.13, "mean_absolute_difference_as_percent_of_the_mean_size": 20.1, "mean_absolute_difference_in_changes_between_members_as_percent_of_their_mean_size": 4.6}}}, {"quantity": "the barrier, as the rise from the reactants to the highest of them, the top and the products, in eV", "methods_and_checks": ["Plane-wave PAW DFT. rev-vdW-DF2 made the structures and vibrations, from starts that learned potentials proposed, and r²SCAN+rVV10, optB88-vdW and RPBE are single points on those structures. optB88-vdW is close kin to rev-vdW-DF2, so their agreement shows little, and RPBE has no dispersion, so it binds large fragments too weakly. A star marks what is adsorbed. Each fragment is alone in its cell on a clean face, where a film that grows is crowded and rough. Energies are electronic, with no zero-point energy unless they say so. Against 15 barriers of small molecules on Ru, Rh, Ir and NiAl, derived from measurements (three are those of functionals that match molecular beams, one of them RPBE), the mean absolute error was 0.41 eV (46% of the mean size) in rev-vdW-DF2, 0.50 (55%) in r²SCAN+rVV10, 0.35 (39%) in optB88-vdW and 0.16 (18%) in RPBE. On average rev-vdW-DF2 put the 7 from the gas 0.56 eV (77%) too low, the 5 splittings on the surface 0.29 eV (31%) too low and the 3 recombinations 0.28 eV (22%) too high. In rev-vdW-DF2, 29 differences between them of over 0.2 eV (0.87 on average) were 58% off, and 86% had the right sign. So rev-vdW-DF2 missed our pass mark (0.2 eV and 25%, with differences under 50% off and 85% right in sign). RPBE met it. Trends between faces are barely tested. No measured case had a halogen, a precursor or a large ligand, or was on Mo or a silicide."], "members": [{"member": "CoAl(110)", "rev-vdW-DF2": 1.64, "r²SCAN+rVV10": 1.66, "optB88-vdW": 1.63, "RPBE": 1.71}, {"member": "IrAl(110)", "rev-vdW-DF2": 2.19, "r²SCAN+rVV10": 2.28, "optB88-vdW": 2.13, "RPBE": 2.31}, {"member": "NiAl(100)", "rev-vdW-DF2": 1.41, "r²SCAN+rVV10": 1.39, "optB88-vdW": 1.41, "RPBE": 1.58}], "agreement": {"margin": 0.05, "all methods but RPBE": {"on_each_member's_sign": {"agree": 3, "disagree": 0}, "on_each_pair's_order": {"agree": 3, "disagree": 0}}, "all methods": {"on_each_member's_sign": {"agree": 3, "disagree": 0}, "on_each_pair's_order": {"agree": 3, "disagree": 0}}, "r²SCAN+rVV10 against rev-vdW-DF2": {"on_each_member's_sign": {"agree": 3, "disagree": 0}, "on_each_pair's_order": {"agree": 3, "disagree": 0}, "mean_difference": 0.03, "mean_absolute_difference_as_percent_of_the_mean_size": 2.5, "mean_absolute_difference_in_changes_between_members_as_percent_of_their_mean_size": 14.1}, "optB88-vdW against rev-vdW-DF2": {"on_each_member's_sign": {"agree": 3, "disagree": 0}, "on_each_pair's_order": {"agree": 3, "disagree": 0}, "mean_difference": -0.0233, "mean_absolute_difference_as_percent_of_the_mean_size": 1.3, "mean_absolute_difference_in_changes_between_members_as_percent_of_their_mean_size": 7.7}, "RPBE against rev-vdW-DF2": {"on_each_member's_sign": {"agree": 3, "disagree": 0}, "on_each_pair's_order": {"agree": 3, "disagree": 0}, "mean_difference": 0.12, "mean_absolute_difference_as_percent_of_the_mean_size": 6.9, "mean_absolute_difference_in_changes_between_members_as_percent_of_their_mean_size": 12.8}}}]}